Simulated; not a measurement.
{"subject": "A step of wet etching: the Si–N bond of Si(NH₂)₂–NH in the ring Si(NH₂)₂NH(SiH₂NH)₃, attacked in water by H₃PO₄, with 3 further water molecules", "context": "The cluster is a free molecule that stands for one site of silicon nitride, with no lattice to hold it. The etchant is met in hot phosphoric acid. Clusters and etchants are crossed systematically, so this needn't be a workable etch, and one step's rate isn't a film's etch rate.", "cluster_smiles": "N[Si:1]1(N)N[SiH2]N[SiH2]N[SiH2][NH:2]1", "etchant_smiles": "[OH:3]P(O)(O)=O", "numbered_atoms": "1 is the centre, 2 leaves it, and 3 or an atom like it attacks. Protons on N, O, S and halogens are free to move, so the names are of the starting forms.", "total_charge": 0, "method": {"search": "A learned potential (OrbMol-v2), with a correction for the solvent that we fitted to DFT, searched at random for the complexes, intermediates and saddles, with protons passing directly or by way of the other molecules. It kept only paths on which the named etchant breaks the named bond, though a water may bind the centre too, and which leave the cluster's other bonds whole. So an attack by another of the molecules, on another bond or on a capping group may be faster. Most of that search ran on a quicker network that we taught to copy the potential, which then refined the lowest. All structures are closed shells, so no path by way of radicals, or of the solid's own electrons and holes, was searched.", "structures_and_vibrations": "B3LYP-D4 in PySCF, in a C-PCM continuum of water with SMD's radii (but at least 2 Å for metals), then converged the lowest candidates, followed each saddle downhill to both its ends by relaxations in short steps, and gave the vibrations, by differences of its forces. Its basis is def2-SVP on H to F, and def2-TZVP on heavier atoms without the main groups' f functions, with diffuse functions on N, chalcogens and halogens. Every structure, vibration and energy here is from DFT or beyond. ", "energies": "Final energies are single points by PySCF, in the def2-TZVPD basis with density fitting, in SMD's continuum of water at 25 °C, with SMD18's radii for Br and I and at least 2 Å for each metal. Elements past Kr have def2's scalar-relativistic core potentials, and there is no other relativity, no spin–orbit coupling and no counterpoise correction. The second continuum is C-PCM, with 1.2 times the van der Waals radii (1.32 Å for H, and at least 2.4 Å for metals) and no surface tensions. The values in a vacuum are on the same structures. There most ions with two or more negative charges don't bind their last electrons, which only the basis holds in.", "charges_and_bond_orders": "Charges, Wiberg's bond orders (both in intrinsic atomic orbitals) and frontier levels are ωB97M-V's in SMD. Atoms are numbered by their lines in that point's own structure, and angles are in degrees.", "free_energies": "A free energy adds to each method's energy the zero-point and thermal terms of a rigid rotor and harmonic oscillator, with Grimme's free-rotor entropy for soft modes, at 1 mol/L. Each state is the lowest arrangement that was found for it, with no symmetry number or entropy of conformers, so values are for one bond. Changes of conformer and of hydrogen bonds, the moves of protons away from an intermediate's centre or within the reactants' and products' complexes, and a metal's uptake of water are all taken to be fast.", "barriers_and_rates": "The barrier is the largest rise in free energy along the path, from the separate reactants, their complex, or any intermediate that is reached before that rise's top. B3LYP-D4, with estimated thermal terms, judges which minima off the path are so reached. But where such a minimum seemed deep enough to raise the barrier, and its way in lay within about 30 kJ/mol of that top, ωB97M-V at 25 °C settles it for all methods. Every method's barrier is along the path that is lowest by ωB97M-V, which needn't be its own lowest. Rates are Eyring's, with no tunnelling or recrossing. The continuum is that of pure water at 25 °C at every temperature, which is a rough stand-in for a hot or concentrated bath, and its own entropy is counted in the energy. Bringing molecules together costs a gas's entropy here, so a barrier from the separate reactants probably grows too fast with temperature, by roughly 15 kJ/mol in 100 K, and these rates give no reliable activation energy."}, "known_errors": "These calculations missed their check against measurements, in every method. On 31 measured rates of molecules in water, ωB97M-V's barriers are 13 kJ/mol (17%) off on average, which is over a hundredfold in rate. It orders 49 of 53 clearly different pairs of molecules' rates rightly, but its differences are about as far off as the measured ones are large. Against 19 etch rates of Si, Ge and their compounds, each taken as one site's barrier, it's 27 kJ/mol (30%) off, and orders only 16 of 21 clear pairs rightly, so it doesn't predict selectivities. Its 22 activation energies are 30 kJ/mol (51%) too low on average. No molecule tested an oxidation, fluoride's attack on Si, or any bond of Si or Ge but Si–O, and nothing tested HfO₂, ZrO₂, a low-k film or any III–V compound but AlN. For Si–N bonds, ωB97M-V's barriers are 38 kJ/mol (40%) too low on average against six etch rates of silicon nitride, and they wrongly make it faster than silica in dilute HF. In our own tests, three new searches in place of the one, with an earlier and less thorough way of following them up, moved 102 barriers by 4 kJ/mol (6%) on average, 13 of them by over 10, and by at most 26. Converging and vibrating the structures again in a triple-zeta basis on every atom moved 21 smaller cases' barriers by 1.2 kJ/mol (1.4%) on average, and by at most 4. The forces leave out the grid's response. Adding it, on a finer grid, moved 34 structures' free energies by 0.3 kJ/mol on average (0.4% of a typical barrier), and by at most 3.", "separate_reactants": {"about": "The zero of every level is the cluster alone at 1 mol/L, and the etchant together with its waters at 1 mol/L, each in the continuum.", "cluster": {"centre": "Si2", "centre's_charge": 1.73, "centre's_neighbours": [{"atoms": "Si2–N10", "group": "NH(Si), which leaves", "length_ang": 1.729, "bond_order": 0.75, "charge": -1.2, "hydrogen_bonds_accepted": 0}, {"atoms": "Si2–N1", "group": "NH₂", "length_ang": 1.718, "bond_order": 0.79, "charge": -1.05, "hydrogen_bonds_accepted": 0, "angle_from_the_leaving_atom": 104}, {"atoms": "Si2–N3", "group": "NH₂", "length_ang": 1.721, "bond_order": 0.82, "charge": -1.05, "hydrogen_bonds_accepted": 0, "angle_from_the_leaving_atom": 105}, {"atoms": "Si2–N4", "group": "NH(Si)", "length_ang": 1.73, "bond_order": 0.75, "charge": -1.19, "hydrogen_bonds_accepted": 0, "angle_from_the_leaving_atom": 118}], "highest_filled_eV": -9.228, "lowest_empty_eV": 0.846, "imaginary_modes_counted_as_real_per_cm": ["16i"]}, "etchant_with_its_waters": {"molecules": "H₃PO₄ + 3 H₂O", "highest_filled_eV": -11.023, "imaginary_modes_counted_as_real_per_cm": ["14i"]}}, "mechanism": "associative: the centre takes a new group, and the bond breaks afterwards", "lowest_path_found": [{"point": "the reactants' complex", "molecules": "Si₄H₁₅N₆⁺ + H₂PO₄⁻ + 3 H₂O", "free_energy_at_25_C_kJ_per_mol": {"ωB97M-V": -13.1, "PBE0-D3(BJ)": -24.8, "r²SCAN-D4": -22.9, "LC-ωPBE-D3(BJ)": -21.0, "ωB97M-V in C-PCM": -6.6}, "energy_without_thermal_terms_by_ωB97M-V_kJ_per_mol": -94.4, "centre": "Si2", "centre's_charge": 1.76, "centre's_neighbours": [{"atoms": "Si2–N10", "group": "NH(Si), which leaves", "length_ang": 1.707, "bond_order": 0.8, "charge": -1.2, "hydrogen_bonds_accepted": 0}, {"atoms": "Si2–N1", "group": "NH₂", "length_ang": 1.685, "bond_order": 0.89, "charge": -1.03, "hydrogen_bonds_accepted": 0, "angle_from_the_leaving_atom": 109}, {"atoms": "Si2–N3", "group": "NH₃", "length_ang": 1.841, "bond_order": 0.56, "charge": -0.8, "hydrogen_bonds_accepted": 0, "angle_from_the_leaving_atom": 102}, {"atoms": "Si2–N4", "group": "NH(Si)", "length_ang": 1.702, "bond_order": 0.81, "charge": -1.19, "hydrogen_bonds_accepted": 0, "angle_from_the_leaving_atom": 119}]}, {"point": "saddle 1", "what": "Between the two ends of its descents, Si2–O13 forms.", "unstable_mode_per_cm": "57i", "that_mode_mostly_changes": ["Si2–O13"], "free_energy_at_25_C_kJ_per_mol": {"ωB97M-V": 18.9, "PBE0-D3(BJ)": 11.4, "r²SCAN-D4": 13.4, "LC-ωPBE-D3(BJ)": 11.7, "ωB97M-V in C-PCM": 30.6}, "energy_without_thermal_terms_by_ωB97M-V_kJ_per_mol": -61.2, "centre": "Si2", "centre's_charge": 1.77, "centre's_neighbours": [{"atoms": "Si2–N10", "group": "NH(Si), which leaves", "length_ang": 1.714, "bond_order": 0.8, "charge": -1.17, "hydrogen_bonds_accepted": 1}, {"atoms": "Si2–N1", "group": "NH₂", "length_ang": 1.707, "bond_order": 0.84, "charge": -1.01, "hydrogen_bonds_accepted": 1, "angle_from_the_leaving_atom": 111}, {"atoms": "Si2–N3", "group": "NH₃", "length_ang": 1.864, "bond_order": 0.55, "charge": -0.77, "hydrogen_bonds_accepted": 0, "angle_from_the_leaving_atom": 106}, {"atoms": "Si2–N4", "group": "NH(Si)", "length_ang": 1.698, "bond_order": 0.83, "charge": -1.19, "hydrogen_bonds_accepted": 0, "angle_from_the_leaving_atom": 112}, {"atoms": "Si2–O13", "group": "O(P)", "length_ang": 3.07, "bond_order": 0.04, "charge": -1.08, "hydrogen_bonds_accepted": 1, "angle_from_the_leaving_atom": 87}]}, {"point": "intermediate 1", "what": "an adduct", "molecules": "Si₄H₁₇PN₆O₄ + 3 H₂O", "free_energy_at_25_C_kJ_per_mol": {"ωB97M-V": -28.3, "PBE0-D3(BJ)": -38.0, "r²SCAN-D4": -36.8, "LC-ωPBE-D3(BJ)": -41.4, "ωB97M-V in C-PCM": -24.4}, "energy_without_thermal_terms_by_ωB97M-V_kJ_per_mol": -113.9, "centre": "Si2", "centre's_charge": 1.71, "centre's_neighbours": [{"atoms": "Si2–N10", "group": "NH(Si), which leaves", "length_ang": 1.783, "bond_order": 0.67, "charge": -1.15, "hydrogen_bonds_accepted": 1}, {"atoms": "Si2–N1", "group": "NH₂", "length_ang": 1.741, "bond_order": 0.78, "charge": -0.99, "hydrogen_bonds_accepted": 1, "angle_from_the_leaving_atom": 115}, {"atoms": "Si2–N3", "group": "NH₃", "length_ang": 2.039, "bond_order": 0.4, "charge": -0.76, "hydrogen_bonds_accepted": 0, "angle_from_the_leaving_atom": 89}, {"atoms": "Si2–N4", "group": "NH(Si)", "length_ang": 1.726, "bond_order": 0.79, "charge": -1.17, "hydrogen_bonds_accepted": 0, "angle_from_the_leaving_atom": 117}, {"atoms": "Si2–O13", "group": "O(P)", "length_ang": 1.804, "bond_order": 0.48, "charge": -0.97, "hydrogen_bonds_accepted": 0, "angle_from_the_leaving_atom": 94}]}, {"point": "saddle 2", "what": "Between the two ends of its descents, H37 moves from O14 to N10.", "unstable_mode_per_cm": "847i", "that_mode_mostly_changes": ["N10–H37", "O14–H37"], "free_energy_at_25_C_kJ_per_mol": {"ωB97M-V": -27.7, "PBE0-D3(BJ)": -41.1, "r²SCAN-D4": -41.6, "LC-ωPBE-D3(BJ)": -43.9, "ωB97M-V in C-PCM": -21.1}, "energy_without_thermal_terms_by_ωB97M-V_kJ_per_mol": -107.5, "centre": "Si2", "centre's_charge": 1.71, "centre's_neighbours": [{"atoms": "Si2–N10", "group": "NH(Si), which leaves", "length_ang": 1.812, "bond_order": 0.62, "charge": -1.09, "hydrogen_bonds_accepted": 1}, {"atoms": "Si2–N1", "group": "NH₂", "length_ang": 1.738, "bond_order": 0.79, "charge": -0.99, "hydrogen_bonds_accepted": 1, "angle_from_the_leaving_atom": 114}, {"atoms": "Si2–N3", "group": "NH₃", "length_ang": 2.034, "bond_order": 0.41, "charge": -0.76, "hydrogen_bonds_accepted": 0, "angle_from_the_leaving_atom": 88}, {"atoms": "Si2–N4", "group": "NH(Si)", "length_ang": 1.723, "bond_order": 0.8, "charge": -1.17, "hydrogen_bonds_accepted": 0, "angle_from_the_leaving_atom": 117}, {"atoms": "Si2–O13", "group": "O(P)", "length_ang": 1.783, "bond_order": 0.51, "charge": -0.98, "hydrogen_bonds_accepted": 0, "angle_from_the_leaving_atom": 93}], "other_changing_bonds": [{"atoms": "N10–H37", "length_ang": 1.36, "bond_order": 0.36}, {"atoms": "O14–H37", "length_ang": 1.16, "bond_order": 0.47}]}, {"point": "intermediate 2", "what": "an adduct", "molecules": "Si₄H₁₇PN₆O₄ + 3 H₂O", "free_energy_at_25_C_kJ_per_mol": {"ωB97M-V": -38.0, "PBE0-D3(BJ)": -45.2, "r²SCAN-D4": -44.3, "LC-ωPBE-D3(BJ)": -50.4, "ωB97M-V in C-PCM": -25.4}, "energy_without_thermal_terms_by_ωB97M-V_kJ_per_mol": -134.2, "centre": "Si2", "centre's_charge": 1.72, "centre's_neighbours": [{"atoms": "Si2–N10", "group": "NH₂(Si), which leaves", "length_ang": 1.87, "bond_order": 0.54, "charge": -0.96, "hydrogen_bonds_accepted": 0}, {"atoms": "Si2–N1", "group": "NH₂", "length_ang": 1.731, "bond_order": 0.81, "charge": -0.99, "hydrogen_bonds_accepted": 1, "angle_from_the_leaving_atom": 114}, {"atoms": "Si2–N3", "group": "NH₃", "length_ang": 2.03, "bond_order": 0.41, "charge": -0.77, "hydrogen_bonds_accepted": 0, "angle_from_the_leaving_atom": 86}, {"atoms": "Si2–N4", "group": "NH(Si)", "length_ang": 1.719, "bond_order": 0.8, "charge": -1.17, "hydrogen_bonds_accepted": 0, "angle_from_the_leaving_atom": 115}, {"atoms": "Si2–O13", "group": "O(P)", "length_ang": 1.739, "bond_order": 0.55, "charge": -0.98, "hydrogen_bonds_accepted": 0, "angle_from_the_leaving_atom": 92}]}, {"point": "saddle 3", "what": "Between the two ends of its descents, Si2–N10 breaks.", "unstable_mode_per_cm": "80i", "that_mode_mostly_changes": ["Si2–N10"], "free_energy_at_25_C_kJ_per_mol": {"ωB97M-V": -20.1, "PBE0-D3(BJ)": -25.4, "r²SCAN-D4": -26.6, "LC-ωPBE-D3(BJ)": -25.3, "ωB97M-V in C-PCM": -8.1}, "energy_without_thermal_terms_by_ωB97M-V_kJ_per_mol": -104.6, "centre": "Si2", "centre's_charge": 1.79, "centre's_neighbours": [{"atoms": "Si2–N10", "group": "NH₂(Si), which leaves", "length_ang": 2.722, "bond_order": 0.12, "charge": -1.0, "hydrogen_bonds_accepted": 0}, {"atoms": "Si2–N1", "group": "NH₂", "length_ang": 1.707, "bond_order": 0.85, "charge": -1.0, "hydrogen_bonds_accepted": 1, "angle_from_the_leaving_atom": 77}, {"atoms": "Si2–N3", "group": "NH₃", "length_ang": 1.869, "bond_order": 0.54, "charge": -0.78, "hydrogen_bonds_accepted": 0, "angle_from_the_leaving_atom": 170}, {"atoms": "Si2–N4", "group": "NH(Si)", "length_ang": 1.695, "bond_order": 0.82, "charge": -1.19, "hydrogen_bonds_accepted": 0, "angle_from_the_leaving_atom": 86}, {"atoms": "Si2–O13", "group": "O(P)", "length_ang": 1.632, "bond_order": 0.71, "charge": -0.97, "hydrogen_bonds_accepted": 0, "angle_from_the_leaving_atom": 79}]}, {"point": "the products' complex", "molecules": "Si₄H₁₉PN₆O₅ + 2 H₂O", "free_energy_at_25_C_kJ_per_mol": {"ωB97M-V": -92.6, "PBE0-D3(BJ)": -98.7, "r²SCAN-D4": -103.9, "LC-ωPBE-D3(BJ)": -99.2, "ωB97M-V in C-PCM": -83.5}, "energy_without_thermal_terms_by_ωB97M-V_kJ_per_mol": -182.7, "centre": "Si2", "centre's_charge": 1.8, "centre's_neighbours": [{"atoms": "Si2–N10", "group": "NH₂(Si), which leaves", "length_ang": 5.008, "bond_order": 0, "charge": -1.0, "hydrogen_bonds_accepted": 1}, {"atoms": "Si2–N1", "group": "NH₃", "length_ang": 1.971, "bond_order": 0.44, "charge": -0.75, "hydrogen_bonds_accepted": 0}, {"atoms": "Si2–N3", "group": "NH₃", "length_ang": 1.937, "bond_order": 0.47, "charge": -0.77, "hydrogen_bonds_accepted": 0}, {"atoms": "Si2–N4", "group": "NH(Si)", "length_ang": 1.722, "bond_order": 0.79, "charge": -1.18, "hydrogen_bonds_accepted": 0}, {"atoms": "Si2–O14", "group": "O(P)", "length_ang": 1.671, "bond_order": 0.65, "charge": -0.99, "hydrogen_bonds_accepted": 0}, {"atoms": "Si2–O16", "group": "OH", "length_ang": 1.665, "bond_order": 0.73, "charge": -0.91, "hydrogen_bonds_accepted": 0}]}], "barrier": {"at_25_C_kJ_per_mol": {"ωB97M-V": 32.0, "PBE0-D3(BJ)": 36.3, "r²SCAN-D4": 36.3, "LC-ωPBE-D3(BJ)": 32.6, "ωB97M-V in C-PCM": 37.2}, "range_over_the_methods_kJ_per_mol": 5.2, "that_range_as_percent_of_ωB97M-V's_barrier": 16, "by_ωB97M-V_it_runs": "from the reactants' complex to saddle 1", "its_parts_by_ωB97M-V_kJ_per_mol": {"energy_in_a_vacuum": 159.4, "the_continuum": -126.2, "zero_point_energy": -0.7, "thermal_enthalpy": 0.0, "minus_T_times_entropy": -0.5}, "the_same_rise_by_the_structures'_B3LYP-D4_kJ_per_mol": 35.4}, "rates": [{"celsius": 25, "barrier_by_ωB97M-V_kJ_per_mol": 32.0, "log10_of_the_rate_per_second_with_1_mol_per_L_of_etchant": {"ωB97M-V": 7.2, "PBE0-D3(BJ)": 6.4, "r²SCAN-D4": 6.4, "LC-ωPBE-D3(BJ)": 7.1, "ωB97M-V in C-PCM": 6.3}, "log10_of_the_dilute_rate_constant_from_the_separate_reactants_by_ωB97M-V_L_per_mol_s": 9.5}, {"celsius": 80, "barrier_by_ωB97M-V_kJ_per_mol": 31.9, "log10_of_the_rate_per_second_with_1_mol_per_L_of_etchant": {"ωB97M-V": 8.1, "PBE0-D3(BJ)": 7.5, "r²SCAN-D4": 7.5, "LC-ωPBE-D3(BJ)": 8.1, "ωB97M-V in C-PCM": 6.5}}, {"celsius": 160, "barrier_by_ωB97M-V_kJ_per_mol": 48.8, "log10_of_the_rate_per_second_with_1_mol_per_L_of_etchant": {"ωB97M-V": 7.1, "PBE0-D3(BJ)": 8.0, "r²SCAN-D4": 7.7, "LC-ωPBE-D3(BJ)": 7.9, "ωB97M-V in C-PCM": 5.7}}], "ways_into_side_wells": [{"from": "intermediate 1", "to": "an adduct", "point": "saddle 4", "what": "Between the two ends of its descents, H33 moves from O11 to O18 and H41 moves from O18 to N1.", "unstable_mode_per_cm": "698i", "that_mode_mostly_changes": ["O11–H33", "O18–H33", "N1–H41", "O18–H41"], "free_energy_at_25_C_kJ_per_mol": {"ωB97M-V": -10.6, "PBE0-D3(BJ)": -24.1, "r²SCAN-D4": -27.7, "LC-ωPBE-D3(BJ)": -27.4, "ωB97M-V in C-PCM": 4.0}, "energy_without_thermal_terms_by_ωB97M-V_kJ_per_mol": -96.8, "centre": "Si2", "centre's_charge": 1.71, "centre's_neighbours": [{"atoms": "Si2–N10", "group": "NH(Si), which leaves", "length_ang": 1.729, "bond_order": 0.78, "charge": -1.16, "hydrogen_bonds_accepted": 0}, {"atoms": "Si2–N1", "group": "NH₂", "length_ang": 1.786, "bond_order": 0.68, "charge": -0.94, "hydrogen_bonds_accepted": 1, "angle_from_the_leaving_atom": 119}, {"atoms": "Si2–N3", "group": "NH₃", "length_ang": 2.045, "bond_order": 0.4, "charge": -0.77, "hydrogen_bonds_accepted": 0, "angle_from_the_leaving_atom": 88}, {"atoms": "Si2–N4", "group": "NH(Si)", "length_ang": 1.745, "bond_order": 0.75, "charge": -1.16, "hydrogen_bonds_accepted": 1, "angle_from_the_leaving_atom": 123}, {"atoms": "Si2–O13", "group": "O(P)", "length_ang": 1.79, "bond_order": 0.5, "charge": -0.97, "hydrogen_bonds_accepted": 0, "angle_from_the_leaving_atom": 90}], "other_changing_bonds": [{"atoms": "N1–H41", "length_ang": 1.46, "bond_order": 0.3}, {"atoms": "O11–H33", "length_ang": 1.282, "bond_order": 0.35}, {"atoms": "O18–H33", "length_ang": 1.142, "bond_order": 0.48}, {"atoms": "O18–H41", "length_ang": 1.104, "bond_order": 0.55}]}], "net_reaction": {"about": "That bond's reaction with the neutral reagent, between separate molecules in the continuum with no explicit water, each at 1 mol/L but for water, which is pure. The form of N[SiH2]N[SiH2]N[SiH2]N[Si](N)(N)OP(=O)(O)O that is used has NH₃(Si) and O(P) in place of the named form's NH₂(Si) and OH(P), since none was found that is clearly lower by ωB97M-V. Against eight measured equilibria, ωB97M-V's net reactions are 28 kJ/mol (109%) too favourable for the four in which HF replaces a borate's OH, and 6 (47%) off on average for the rest.", "smiles": "N[Si]1(N)N[SiH2]N[SiH2]N[SiH2]N1 + O=P(O)(O)O >> N[SiH2]N[SiH2]N[SiH2]N[Si](N)(N)OP(=O)(O)O", "free_energy_at_25_C_kJ_per_mol": {"ωB97M-V": -50.1, "PBE0-D3(BJ)": -65.7, "r²SCAN-D4": -63.6, "LC-ωPBE-D3(BJ)": -60.9, "ωB97M-V in C-PCM": -39.9}, "energy_without_thermal_terms_by_ωB97M-V_kJ_per_mol": -121.8}, "other_saddles_or_held_points": {"about": "These are the structures' own B3LYP-D4 energies, with no thermal terms, above the reactants' complex. None is on the paths above.", "list": [{"between": ["intermediate 2", "an adduct"], "is_a_saddle": true, "energy_kJ_per_mol": 0.3, "changing_bonds_ang": ["N–H 1.36", "O–H 1.53", "O–H 1.17", "O–H 1.03"]}, {"between": ["the products' complex", "an adduct"], "is_a_saddle": true, "energy_kJ_per_mol": 20.7, "changing_bonds_ang": ["Si–N 2.67"]}]}, "starts_in_the_search": 10181, "series": ["Si(NH₂)₂ in a ring of NH and SiH₂, in which what changes is the ring's size", "Si(NH₂)₂–NH in the ring Si(NH₂)₂NH(SiH₂NH)₃ with each etchant"], "structures_ang": {"the separate cluster": ["N -0.972 -1.980 0.207", "Si -0.167 -1.132 -1.052", "N -0.027 -1.756 -2.649", "N -1.067 0.334 -1.237", "Si -1.996 1.265 -0.127", "N -0.983 2.306 0.817", "Si 0.700 2.142 1.166", "N 1.131 0.615 1.847", "Si 2.006 -0.684 1.114", "N 1.463 -1.007 -0.489", "H -1.987 -2.053 0.215", "H -0.551 -2.823 0.591", "H -0.854 -1.800 -3.241", "H 0.571 -2.563 -2.821", "H -0.847 0.830 -2.103", "H -2.775 0.340 0.734", "H -2.960 2.115 -0.875", "H -1.451 3.082 1.290", "H 1.017 3.260 2.091", "H 1.539 2.259 -0.052", "H 0.733 0.406 2.765", "H 3.460 -0.399 0.984", "H 1.839 -1.835 2.038", "H 2.175 -0.924 -1.214"], "the reactants' complex": ["N -2.188 -2.019 2.672", "Si -0.819 -1.385 1.920", "N 0.732 -2.288 2.328", "N -0.936 -1.584 0.234", "Si -2.303 -1.420 -0.804", "N -2.383 0.218 -1.393", "Si -2.117 1.648 -0.437", "N -2.622 1.483 1.205", "Si -1.627 1.475 2.619", "N -0.493 0.165 2.557", "O 1.683 -1.060 -1.048", "P 2.634 -0.326 -0.133", "O 2.776 -0.860 1.265", "O 4.099 -0.294 -0.772", "O 2.192 1.207 -0.003", "O 1.756 2.232 -2.451", "O 0.181 0.133 -2.950", "O 4.138 1.012 -3.084", "H -2.702 -2.818 2.311", "H -2.407 -1.822 3.645", "H 0.735 -3.247 1.960", "H 1.578 -1.788 1.918", "H -0.031 -1.479 -0.257", "H -2.178 -2.302 -1.988", "H -3.509 -1.809 -0.038", "H -3.009 0.358 -2.190", "H -0.675 1.968 -0.350", "H -2.836 2.737 -1.141", "H -3.625 1.383 1.373", "H -2.563 1.365 3.764", "H -0.808 2.702 2.766", "H 0.483 0.415 2.719", "H 0.734 -0.340 -2.274", "H 0.890 -2.360 3.341", "H 4.141 0.143 -1.675", "H 1.412 3.120 -2.627", "H 2.009 1.659 -0.873", "H 1.058 1.582 -2.741", "H -0.699 0.216 -2.525", "H 3.304 1.531 -2.984", "H 3.995 0.450 -3.861"], "saddle 1": ["N -1.172 -2.094 -0.873", "Si -1.217 -0.457 -1.357", "N -1.868 -0.631 -3.094", "N -2.302 0.663 -0.684", "Si -2.628 1.299 0.914", "N -1.311 2.152 1.621", "Si -0.376 3.353 0.803", "N 0.900 2.730 -0.189", "Si 0.759 1.903 -1.683", "N 0.362 0.189 -1.521", "O 1.451 -1.921 2.856", "P 0.837 -0.661 2.092", "O -0.558 -0.926 1.605", "O 1.810 -0.541 0.813", "O 1.036 0.529 2.994", "O 2.876 2.346 2.163", "O 1.420 -4.140 1.405", "O 1.312 -3.390 -1.227", "H -1.938 -2.697 -1.178", "H -1.041 -2.171 0.142", "H -1.909 0.268 -3.594", "H -1.272 -1.248 -3.664", "H -2.916 1.099 -1.375", "H -3.094 0.262 1.855", "H -3.735 2.251 0.646", "H -0.764 1.603 2.293", "H 0.252 4.252 1.798", "H -1.322 4.087 -0.071", "H 1.756 2.548 0.350", "H 2.047 1.920 -2.411", "H -0.313 2.570 -2.457", "H 1.011 -0.427 -2.020", "H 1.439 -2.768 2.314", "H -2.817 -1.028 -3.133", "H 1.968 -2.691 -1.375", "H 2.234 1.660 2.481", "H 1.307 -0.265 0.005", "H 1.432 -3.893 0.444", "H 2.218 -4.671 1.543", "H 3.689 1.854 1.978", "H 0.439 -2.916 -1.209"], "intermediate 1": ["N -1.174 -2.282 -0.742", "Si -1.037 -0.547 -0.782", "N -1.698 -0.649 -2.708", "N -2.260 0.627 -0.456", "Si -2.616 1.416 1.046", "N -1.336 2.399 1.664", "Si -0.376 3.446 0.681", "N 0.903 2.669 -0.190", "Si 0.823 1.773 -1.649", "N 0.529 0.063 -1.376", "O 0.788 -2.006 2.515", "P 0.741 -0.606 1.800", "O -0.547 -0.506 0.954", "O 1.933 -0.598 0.763", "O 0.845 0.460 2.839", "O 2.717 2.404 2.334", "O 1.505 -4.104 1.187", "O 1.293 -3.421 -1.422", "H -1.806 -2.756 -1.383", "H -1.251 -2.704 0.181", "H -1.674 0.262 -3.176", "H -1.128 -1.279 -3.282", "H -2.878 0.899 -1.218", "H -3.007 0.479 2.126", "H -3.780 2.281 0.719", "H -0.786 1.925 2.389", "H 0.251 4.477 1.540", "H -1.297 4.059 -0.306", "H 1.733 2.512 0.393", "H 2.109 1.833 -2.384", "H -0.257 2.373 -2.470", "H 0.887 -0.490 -2.161", "H 1.056 -2.814 1.953", "H -2.664 -0.985 -2.783", "H 1.902 -2.701 -1.646", "H 2.073 1.685 2.545", "H 1.553 -0.349 -0.163", "H 1.524 -3.892 0.215", "H 2.417 -4.336 1.421", "H 3.574 1.958 2.284", "H 0.418 -2.971 -1.251"], "saddle 2": ["N -1.211 -2.287 -0.721", "Si -1.052 -0.557 -0.739", "N -1.645 -0.630 -2.684", "N -2.257 0.640 -0.447", "Si -2.619 1.435 1.052", "N -1.333 2.412 1.666", "Si -0.381 3.452 0.671", "N 0.906 2.666 -0.185", "Si 0.850 1.755 -1.628", "N 0.565 0.026 -1.310", "O 0.796 -2.018 2.501", "P 0.756 -0.609 1.788", "O -0.571 -0.514 0.977", "O 1.893 -0.575 0.727", "O 0.841 0.445 2.846", "O 2.667 2.419 2.343", "O 1.588 -4.103 1.162", "O 1.235 -3.465 -1.446", "H -1.842 -2.749 -1.374", "H -1.296 -2.721 0.196", "H -1.602 0.283 -3.148", "H -1.072 -1.266 -3.248", "H -2.866 0.912 -1.216", "H -3.020 0.504 2.132", "H -3.775 2.306 0.715", "H -0.782 1.938 2.390", "H 0.242 4.502 1.509", "H -1.302 4.040 -0.329", "H 1.737 2.531 0.404", "H 2.145 1.792 -2.344", "H -0.237 2.286 -2.480", "H 0.901 -0.527 -2.107", "H 1.090 -2.811 1.938", "H -2.613 -0.954 -2.782", "H 1.841 -2.758 -1.717", "H 2.038 1.685 2.553", "H 1.397 -0.305 -0.286", "H 1.550 -3.905 0.189", "H 2.523 -4.270 1.356", "H 3.539 1.998 2.328", "H 0.373 -3.002 -1.252"], "intermediate 2": ["N -1.588 -2.541 -0.771", "Si -1.243 -0.845 -0.741", "N -1.986 -0.758 -2.628", "N -2.258 0.476 -0.316", "Si -2.397 1.240 1.238", "N -1.002 2.165 1.667", "Si -0.108 3.128 0.554", "N 1.011 2.267 -0.460", "Si 0.743 1.387 -1.881", "N 0.395 -0.380 -1.511", "O 0.692 -2.892 1.815", "P 0.777 -1.304 1.604", "O -0.548 -0.899 0.853", "O 1.945 -1.006 0.679", "O 0.788 -0.687 2.969", "O 3.443 1.204 0.897", "O 2.025 1.746 3.286", "O 0.792 -4.077 -0.610", "H -2.237 -2.934 -1.449", "H -1.739 -2.975 0.138", "H -1.539 -1.416 -3.277", "H -2.983 -0.997 -2.628", "H -2.930 0.816 -1.001", "H -2.675 0.306 2.351", "H -3.566 2.143 1.067", "H -0.471 1.818 2.466", "H 0.681 4.137 1.293", "H -1.102 3.756 -0.348", "H 1.936 2.108 -0.037", "H 1.949 1.312 -2.728", "H -0.438 1.878 -2.614", "H 0.575 -0.937 -2.357", "H 0.802 -3.397 0.961", "H -1.921 0.167 -3.065", "H 1.524 -3.715 -1.133", "H 4.389 0.998 0.872", "H 1.140 -0.673 -0.824", "H 2.616 1.715 2.505", "H 1.544 0.887 3.221", "H 2.967 0.334 0.829", "H -0.005 -3.555 -0.884"], "saddle 3": ["N -0.962 -0.835 -2.364", "Si -0.045 -1.043 -0.939", "N 1.469 -1.787 -1.744", "N -0.484 -2.202 0.218", "Si 0.259 -2.518 1.756", "N -0.230 -1.491 3.054", "Si 0.085 0.193 3.256", "N -1.181 1.121 2.529", "Si -2.539 0.609 1.606", "N -2.207 0.375 -0.092", "O 0.983 2.705 0.050", "P 1.688 1.476 -0.444", "O 0.688 0.236 -0.238", "O 3.007 1.132 0.179", "O 1.911 1.528 -2.024", "O -1.375 3.268 -1.096", "O 3.798 -1.414 -0.170", "O -0.393 1.873 -3.260", "H 3.557 -0.466 0.015", "H -0.702 -1.403 -3.172", "H 2.309 -1.772 -1.116", "H 1.755 -1.271 -2.586", "H -1.432 -2.567 0.111", "H -0.081 -3.905 2.144", "H 1.710 -2.336 1.543", "H -0.980 -1.867 3.638", "H 1.407 0.469 2.650", "H 0.155 0.529 4.702", "H -1.145 2.128 2.703", "H -3.579 1.654 1.807", "H -3.054 -0.695 2.082", "H -2.018 1.248 -0.593", "H -1.974 -0.757 -2.313", "H 1.322 -2.760 -2.033", "H -0.848 2.433 -2.585", "H -2.994 -0.081 -0.562", "H -1.493 4.226 -1.172", "H 3.726 -1.862 0.686", "H 1.076 1.737 -2.552", "H -0.682 0.955 -3.048", "H -0.508 3.138 -0.625"], "the products' complex": ["N -1.130 -1.844 -0.761", "Si 0.246 -1.868 0.649", "N 1.678 -1.968 1.951", "N -0.741 -0.953 1.724", "Si -2.254 -0.118 1.625", "N -2.171 1.268 0.603", "Si -3.352 1.969 -0.437", "N -2.553 2.610 -1.830", "Si -1.089 2.030 -2.531", "N 0.385 2.532 -1.737", "O 2.288 0.665 -1.864", "P 2.528 -0.179 -0.545", "O 3.741 -1.035 -0.784", "O 1.235 -1.123 -0.473", "O 2.536 0.696 0.683", "O 0.261 -3.533 0.648", "O 0.539 2.380 1.350", "O 3.899 -3.339 0.592", "H -0.792 -2.351 -1.586", "H -2.027 -2.272 -0.508", "H 1.378 -2.396 2.832", "H 2.059 -1.041 2.172", "H -0.324 -0.811 2.644", "H -2.578 0.224 3.033", "H -3.329 -0.976 1.070", "H -1.350 1.853 0.809", "H -4.119 3.097 0.155", "H -4.313 0.878 -0.743", "H -2.899 3.508 -2.172", "H -1.128 0.552 -2.470", "H -0.979 2.493 -3.932", "H 0.778 3.412 -2.081", "H 4.737 -3.349 1.077", "H 2.468 -2.538 1.596", "H -1.329 -0.895 -1.096", "H -0.361 -4.019 0.090", "H 0.970 3.208 1.606", "H 1.281 1.760 1.122", "H 0.335 2.592 -0.711", "H 3.920 -2.504 0.053", "H 1.554 1.385 -1.822"], "saddle 4": ["N 1.594 0.774 -1.927", "Si 1.068 -0.467 -0.755", "N 2.242 -1.798 -1.770", "N 2.057 -0.726 0.659", "Si 1.416 -0.816 2.271", "N 0.002 -1.800 2.401", "Si -1.647 -1.313 2.405", "N -2.465 -1.342 0.865", "Si -1.952 -1.177 -0.802", "N -0.290 -1.461 -1.150", "O -1.105 2.667 -0.987", "P -0.296 2.207 0.234", "O -0.014 0.668 0.107", "O -1.238 2.369 1.500", "O 0.959 2.986 0.492", "O 3.437 1.902 0.849", "O -3.659 1.314 1.228", "O -0.422 1.770 -3.127", "H 1.911 1.633 -1.468", "H 2.339 0.509 -2.573", "H 3.236 -1.545 -1.759", "H 2.181 -2.740 -1.371", "H 2.860 -1.344 0.538", "H 2.510 -1.408 3.081", "H 1.060 0.514 2.803", "H 0.159 -2.792 2.206", "H -2.449 -2.224 3.259", "H -1.658 0.045 2.984", "H -3.275 -1.968 0.911", "H -2.381 0.140 -1.317", "H -2.713 -2.222 -1.538", "H -0.115 -2.370 -1.573", "H -0.820 2.211 -2.151", "H 1.978 -1.885 -2.757", "H -1.042 1.084 -3.427", "H 2.575 2.371 0.740", "H -2.168 2.007 1.383", "H -3.404 0.379 1.045", "H -4.096 1.620 0.417", "H 3.158 0.965 0.791", "H 0.467 1.263 -2.715"]}, "run_times": ["search by a learned potential (OrbMol-v2) plus a model of solvation (41 atoms): 1,046 s on 32 vCPUs (AMD EPYC).", "convergence of saddles, with the descents to their ends, by B3LYP-D4 in C-PCM water, in PySCF, 6 runs (41 atoms): 1,045 to 2,697 s each on 16 vCPUs (AMD EPYC, Intel Xeon).", "relaxation of the lowest candidates by B3LYP-D4 in C-PCM water, in PySCF, 9 runs (32 to 41 atoms): 101 to 1,834 s each on 16 vCPUs (AMD EPYC, Intel Xeon).", "vibrations by B3LYP-D4 in C-PCM water, in PySCF, 19 runs (32 to 41 atoms): 1,041 to 2,532 s each on 32 vCPUs (AMD EPYC, Intel Xeon).", "def2-TZVPD single points in PySCF, in four functionals in SMD water, and in ωB97M-V also in C-PCM and a vacuum, 10 runs (41 atoms): 832 to 1,594 s each on 16 vCPUs (AMD EPYC, Intel Xeon).", "search by a learned potential (OrbMol-v2) plus a model of solvation, 6 runs (17 to 32 atoms): 130 to 1,009 s each on 16 vCPUs (AMD EPYC, Intel Xeon).", "relaxation of the lowest candidates by B3LYP-D4 in C-PCM water, in PySCF (24 atoms): 290 s on 8 vCPUs (AMD EPYC).", "vibrations by B3LYP-D4 in C-PCM water, in PySCF, 3 runs (17 to 24 atoms): 212 to 806 s each on 16 vCPUs (AMD EPYC).", "relaxation of the lowest candidates by B3LYP-D4 in C-PCM water, in PySCF, 3 runs (8 to 17 atoms): 66 to 276 s each on 4 vCPUs (AMD EPYC, Intel Xeon).", "def2-TZVPD single points in PySCF, in four functionals in SMD water, and in ωB97M-V also in C-PCM and a vacuum, 4 runs (8 to 24 atoms): 177 to 697 s each on 4 vCPUs (AMD EPYC, Intel Xeon).", "search by a learned potential (OrbMol-v2) plus a model of solvation (8 atoms): 161 s on 4 vCPUs (AMD EPYC).", "vibrations by B3LYP-D4 in C-PCM water, in PySCF (8 atoms): 79 s on 4 vCPUs (AMD EPYC).", "def2-TZVPD single points in PySCF, in four functionals in SMD water, and in ωB97M-V also in C-PCM and a vacuum, 3 runs (32 atoms): 1,040 to 1,256 s each on 8 vCPUs (AMD EPYC, Intel Xeon)."]}